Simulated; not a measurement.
{"formula": "BaMgAgBi2", "space_group": "I-4m2", "property": "optical response and colour of a metal", "method": {"name": "r²SCAN+rVV10", "program": "dft", "known_error": "In our tests on 21 metals, its reflectance near 633 nm missed the measured one by 4 percentage points in the median, but by 19 to 28 in copper, TiN and AuAl₂, and in an earlier test by 38 in VN."}, "notes": ["The spectrum is that of independent particles, without local fields or spin–orbit coupling. The free electrons' damping isn't calculated, but taken as 0.1 eV. The transitions between bands are smeared by 0.1 eV, and their lifetimes, which would smooth peaks and dips, are left out.", "A reflectance is a flat surface's at normal incidence, and the colour is that of its mirror reflection in daylight. They and ε are means over polarisations. The film is free-standing and has that mean ε, and the sunlight is AM1.5G. The sphere is far smaller than the wavelength, and a value for a range is a mean over photon energy.", "r²SCAN+rVV10 puts the filled d bands of Ag too high, so any transitions from them begin too low, in a true metal by some tenths of an eV.", "The lowest plasmon is taken as the first energy at which ε₁ rises through zero with an ε₂ under 2, or under 5 if that zero is sharp. The strongest peak of energy loss can lie far higher. Over 8 eV ε₁ often grazes zero, so the plasmon can be many eV wide, and another zero could have counted. Its energy hasn't been tested against measurement."], "structure": {"cell": {"a": 4.656, "c": 13.933}, "sites": [["Ba", "2a", 0, 0, 0], ["Mg", "2c", 0, 0.5, 0.25], ["Ag", "2d", 0, 0.5, 0.75], ["Bi", "4e", 0, 0, 0.3778]], "relaxed_in": "r²SCAN+rVV10", "starting_structure": "a calculated one from the Alexandria database"}, "values": {"unscreened_plasma_energy_of_free_electrons_eV": 3.46, "least_unscreened_plasma_energy_over_polarisations_eV": 2.91, "polarisation_of_plasmon_and_onset": "along c", "lowest_plasmon_eV": 10.15, "interband_onset_eV": null, "reflectance_percent": {"450 nm": 48, "550 nm": 43, "633 nm": 39, "650 nm": 39}, "permittivity_at_633_nm": {"ε1": 7.3, "ε2": 9.8}, "interband_ε2": {"0.5 eV": 26, "0.75 eV": 12, "1 eV": 9.6, "1.25 eV": 10, "1.5 eV": 9.3, "2 eV": 9.8, "3 eV": 14, "5 eV": 6.8}, "colour_CIELAB": {"L*": 71, "a*": -1, "b*": -6, "C*": 6}, "sunlight_absorbed_by_an_opaque_piece_percent": 56, "daylight_through_a_10_nm_film_percent": 36, "width_of_hyperbolic_range_eV": 0.0, "absorption_of_a_small_sphere_in_water_um2_per_um3": {"400 to 700 nm": 11, "700 to 1350 nm": 8.0}, "mean_interband_ε2_from_800_to_2500_nm": 12}, "ground_state": {"method": "r²SCAN+rVV10", "program": "dft", "energy_above_hull_meV_per_atom": 84, "magnetic_order": "none"}, "notes_on_the_results": {"notes": ["The free electrons' plasma energy is 3.46 eV (2.9 across c and 4.4 along c). The plasmon is given for light polarised along c, where the crystal conducts best. That polarisation's ε₁ first rises through zero at 0.99 eV, but with an ε₂ of 21 that is too damped to count as a plasmon. The lowest zero that is sharp, or has little loss, is the plasmon at 10.15 eV.", "Up to 8 eV, the mean ε₂ of the transitions between bands has a local peak of 14 at 3.0 eV. For light polarised along c, the ε₂ of the transitions between bands is already over 1 at 0.3 eV, the lowest energy that is looked at, so no onset is given. A clear window, in which it stays under 1 just above the plasmon, is looked for only where the plasmon lies under 5 eV.", "At 633 nm, by axis, ε is 11 + 4.7i across c and −0.61 + 20i along c. Depending on the polarisation, it reflects 32% across c and 54% along c, a contrast of 23 points by the unrounded values.", "Between 0.5 and 5 eV, a small sphere of it in water absorbs with its most prominent peak at 1.02 eV, where its cross-section for each volume is 14 μm² per μm³ and ε is −1.8 + 5.5i for the polarisation that absorbs most. By 5 eV that cross-section has risen further, to 78. The sphere's plasmon needs ε₁ near −3.5 and a small ε₂.", "From 1.82 eV to 3.95 eV, ε₁ is negative for one polarisation and positive for another, and that is the widest of several such stretches. But to count as hyperbolic it has to be larger in size than ε₂ in both, and no such range is 0.05 eV wide. Within that stretch it comes nearest at 2.95 eV, where ε is 10 + 15i across c and −6.9 + 10i along c.", "The remaining notes are on the crystal's structure and ground state.", "Spin–orbit coupling takes the ground state's density of states at the Fermi level from 0.39 to 0.31 per eV per atom."]}, "run_times": {"this_property": ["r²SCAN+rVV10 single point with independent-particle optics (5 atoms, 400 k-points, 200-point k-mesh for the optics, 82 bands, k·p interpolation between the k-points): 47 s on 4 vCPUs (AMD EPYC)."]}}